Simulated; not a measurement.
{"material": "amorphous Mg₀.₇B₀.₃O₀.₉₉N₀.₁₁ on GaN", "family": "amorphous insulators on GaN and silicon carbide", "design": {"channel": "GaN", "host": "Mg", "guest": "B", "share": 0.3, "nitrogen": 0.1}, "what": "one cell of amorphous Mg₀.₇B₀.₃O₀.₉₉N₀.₁₁", "formula": "Mg45B19N7O63", "method": "Quenched from the melt with the learned potential PET-MAD, which also gave the vibrations, and relaxed with its cell in r²SCAN (our DFT code). The gap with vibrations is from one snapshot, so its difference from the gap at rest is noisy. A gap is at Γ. It passes over one filled level for every 20 anions, and up to as many empty ones that are spread over fewer than ten atoms. The optical permittivity is from r²SCAN in VASP.", "check_against_measurements": {"summary": "Barriers for holes were compared with 18 photoemission values from three groups, mostly of simple oxides on GaN. A change of insulator within one group's values was 0.63 eV off, against 1.03 eV for predicting no change, but among the metal oxides alone it was hardly better than predicting no change. Barriers for electrons failed the same check (1.6 eV off, no better than no change), and oxynitrides, the interface's own dipole and the other properties are unchecked.", "properties": {"barrier for holes": {"bar": "missed, with an error in a change of 0.63 eV, where 0.5 was allowed and predicting no change gives 1.03", "least_change_taken_as_resolved": "0.65 eV"}}, "failed": {"barrier for electrons": "an error in a change of 1.63 eV, against a bar of 0.50 and 1.60 for predicting no change"}}, "known_limit": "Against 12 measured cases on GaN and SiC, ten of this method's conduction edges were within about 0.8 eV, as often high as low. MgO's was about 3 eV too low, and that of an oxide of Al and Ti 1.5 eV too high. So a change in the barrier for electrons between insulators was no better than predicting none.", "caveats": ["By our own rule, a cell is partly crystallised if its cations' strongest Bragg peak is over half a perfect crystal's. Glassy ones have 0.15 to 0.4 of it, and some lie between.", "The hybrid's gaps of these glasses can miss those of real films by about 2 eV either way. Silica's is 9.9 eV against a measured 8.9 (Afanas'ev and Stesmans, 2000), and MgO's barriers on GaN are 2.3 eV for holes and 0.1 for electrons, against a measured 1.2 and 2.8 (Supardan and colleagues, 2019)."], "quench_ps": 15.0, "partly_crystallised": false, "density_g_cm3": 2.702, "optical_permittivity_zz": 2.748, "gap_ev": {"r2scan": 3.621, "hse06": 4.519, "dielectric_dependent_pbe0": 6.216, "dielectric_dependent_pbe0_with_vibrations": 5.906}, "cations": {"B": {"anions_around": 2.947, "median_bond_angstrom": 1.383}, "Mg": {"anions_around": 4.844, "median_bond_angstrom": 2.066}}, "largest_force_left_ev_angstrom": 0.029, "structure_from_learned_potential": {"lattice_angstrom": [[11.401, 0.0, 0.0], [0.0, 11.401, 0.0], [0.0, 0.0, 11.401]], "sites_fractional": [["B", 0.5833, 0.5439, 0.9776], ["O", 0.8394, 0.8065, 0.4518], ["O", 0.3147, 0.9999, 0.4784], ["Mg", 0.8371, 0.7758, 0.6301], ["O", 0.6313, 0.0551, 0.9469], ["N", 0.3452, 0.4057, 0.2307], ["O", 0.0352, 0.9633, 0.845], ["O", 0.5884, 0.5197, 0.3103], ["B", 0.83, 0.2984, 0.7991], ["B", 0.6672, 0.0172, 0.6464], ["O", 0.8659, 0.649, 0.9701], ["O", 0.8729, 0.8376, 0.7956], ["O", 0.3764, 0.1709, 0.8258], ["O", 0.8679, 0.1583, 0.5252], ["Mg", 0.3919, 0.4974, 0.6626], ["O", 0.9634, 0.9538, 0.6489], ["O", 0.8176, 0.0284, 0.3283], ["B", 0.3468, 0.1188, 0.9379], ["Mg", 0.8667, 0.0113, 0.1503], ["O", 0.7111, 0.7791, 0.9734], ["O", 0.5999, 0.5006, 0.6458], ["O", 0.2556, 0.0426, 0.9401], ["B", 0.2049, 0.5935, 0.0714], ["B", 0.1551, 0.7393, 0.4296], ["Mg", 0.2012, 0.4601, 0.5365], ["B", 0.1706, 0.2161, 0.5365], ["Mg", 0.5236, 0.7929, 0.9638], ["B", 0.044, 0.2222, 0.1209], ["O", 0.5649, 0.4314, 0.0168], ["Mg", 0.9739, 0.4695, 0.1998], ["Mg", 0.2039, 0.3031, 0.2867], ["O", 0.0199, 0.4159, 0.5384], ["B", 0.6845, 0.5545, 0.5765], ["O", 0.1426, 0.7938, 0.5361], ["Mg", 0.4128, 0.499, 0.0917], ["O", 0.5057, 0.6274, 0.014], ["Mg", 0.1953, 0.0498, 0.1028], ["O", 0.937, 0.3404, 0.3594], ["O", 0.5361, 0.7161, 0.3775], ["B", 0.9584, 0.917, 0.7648], ["Mg", 0.4015, 0.682, 0.493], ["O", 0.9454, 0.6409, 0.623], ["Mg", 0.656, 0.4156, 0.7839], ["B", 0.5963, 0.6376, 0.303], ["Mg", 0.9537, 0.8646, 0.3332], ["Mg", 0.0933, 0.7577, 0.1797], ["Mg", 0.1074, 0.6828, 0.6638], ["O", 0.56, 0.0677, 0.6226], ["O", 0.3417, 0.8027, 0.9085], ["O", 0.3571, 0.373, 0.7814], ["Mg", 0.9557, 0.1378, 0.665], ["Mg", 0.9717, 0.1573, 0.3891], ["Mg", 0.9401, 0.4776, 0.6779], ["N", 0.9929, 0.4464, 0.8598], ["O", 0.477, 0.8877, 0.105], ["N", 0.6799, 0.5725, 0.8933], ["O", 0.6131, 0.9642, 0.3741], ["Mg", 0.5722, 0.8407, 0.234], ["O", 0.1365, 0.2106, 0.4222], ["O", 0.2042, 0.9006, 0.1834], ["Mg", 0.2066, 0.0161, 0.333], ["B", 0.0223, 0.3999, 0.4204], ["Mg", 0.3237, 0.8206, 0.0881], ["O", 0.2593, 0.6903, 0.3987], ["O", 0.2473, 0.298, 0.5766], ["N", 0.021, 0.112, 0.1042], ["N", 0.0832, 0.5783, 0.0869], ["Mg", 0.591, 0.6639, 0.7445], ["O", 0.3732, 0.5051, 0.4901], ["Mg", 0.2018, 0.8934, 0.8469], ["Mg", 0.9025, 0.6382, 0.4477], ["Mg", 0.0283, 0.6171, 0.914], ["O", 0.7142, 0.922, 0.592], ["Mg", 0.7976, 0.3167, 0.5044], ["Mg", 0.6499, 0.8115, 0.4783], ["N", 0.9371, 0.2316, 0.8123], ["O", 0.814, 0.4222, 0.1249], ["B", 0.7474, 0.6696, 0.9421], ["O", 0.0792, 0.3287, 0.1381], ["O", 0.6921, 0.2983, 0.3551], ["O", 0.12, 0.4491, 0.3608], ["O", 0.0438, 0.9941, 0.4075], ["O", 0.6635, 0.6957, 0.2213], ["O", 0.4326, 0.8451, 0.5596], ["O", 0.2144, 0.5517, 0.6787], ["O", 0.5737, 0.8315, 0.7996], ["Mg", 0.8501, 0.985, 0.5008], ["O", 0.7285, 0.0604, 0.7406], ["B", 0.3409, 0.9224, 0.5693], ["Mg", 0.1238, 0.9656, 0.5665], ["Mg", 0.2556, 0.5525, 0.295], ["Mg", 0.4597, 0.4143, 0.3742], ["O", 0.7629, 0.5003, 0.5045], ["Mg", 0.283, 0.6391, 0.8325], ["O", 0.8303, 0.9967, 0.9622], ["O", 0.2727, 0.6611, 0.1477], ["O", 0.1251, 0.7298, 0.8294], ["B", 0.7054, 0.9954, 0.2986], ["Mg", 0.5447, 0.05, 0.0968], ["O", 0.6835, 0.9738, 0.183], ["B", 0.7428, 0.0777, 0.9903], ["O", 0.547, 0.2872, 0.7978], ["N", 0.9308, 0.8387, 0.156], ["O", 0.4221, 0.6532, 0.7226], ["B", 0.0201, 0.323, 0.8474], ["O", 0.7593, 0.3262, 0.8919], ["O", 0.267, 0.5337, 0.9807], ["O", 0.6883, 0.6778, 0.5967], ["B", 0.4311, 0.2872, 0.8064], ["Mg", 0.7147, 0.9148, 0.8443], ["O", 0.0621, 0.7275, 0.3537], ["O", 0.8035, 0.3542, 0.6932], ["B", 0.5961, 0.2435, 0.3106], ["O", 0.4122, 0.1497, 0.0314], ["O", 0.131, 0.2803, 0.8805], ["Mg", 0.753, 0.4537, 0.292], ["O", 0.2597, 0.1465, 0.2292], ["Mg", 0.4895, 0.0689, 0.4651], ["Mg", 0.4013, 0.2383, 0.1853], ["Mg", 0.2292, 0.2489, 0.7426], ["Mg", 0.9719, 0.1016, 0.9308], ["Mg", 0.5767, 0.1238, 0.7938], ["Mg", 0.1369, 0.4171, 0.9872], ["O", 0.8771, 0.5759, 0.2931], ["Mg", 0.8381, 0.4682, 0.9622], ["Mg", 0.4164, 0.8248, 0.7403], ["Mg", 0.8286, 0.6941, 0.1806], ["O", 0.775, 0.1601, 0.0655], ["O", 0.4969, 0.2236, 0.3804], ["O", 0.2799, 0.9271, 0.6762], ["O", 0.1264, 0.1403, 0.6231], ["Mg", 0.6901, 0.3097, 0.0705], ["O", 0.5791, 0.2186, 0.1912], ["Mg", 0.8902, 0.8323, 0.9841]]}, "structure_after_r2scan": {"lattice_angstrom": [[11.623, -0.29, 0.123], [-0.29, 11.259, 0.122], [0.123, 0.122, 11.303]], "sites_fractional": [["B", 0.5832, 0.536, 0.9715], ["O", 0.8437, 0.8023, 0.4477], ["O", 0.2833, 0.0072, 0.4844], ["Mg", 0.8443, 0.7754, 0.6309], ["O", 0.6424, 0.0558, 0.947], ["N", 0.353, 0.402, 0.2331], ["O", 0.0349, 0.9624, 0.8433], ["O", 0.5895, 0.5145, 0.3292], ["B", 0.8227, 0.2934, 0.7972], ["B", 0.6887, 0.0185, 0.647], ["O", 0.8622, 0.6476, 0.9724], ["O", 0.8715, 0.8325, 0.8002], ["O", 0.3554, 0.1758, 0.8293], ["O", 0.868, 0.1571, 0.5209], ["Mg", 0.393, 0.5002, 0.6536], ["O", 0.9628, 0.9456, 0.646], ["O", 0.8189, 0.0321, 0.3222], ["B", 0.3437, 0.1134, 0.9396], ["Mg", 0.869, 0.0089, 0.1498], ["O", 0.7113, 0.7741, 0.9766], ["O", 0.5927, 0.4967, 0.6427], ["O", 0.2528, 0.0323, 0.949], ["B", 0.2078, 0.5925, 0.0721], ["B", 0.1582, 0.7436, 0.4313], ["Mg", 0.1977, 0.4671, 0.5366], ["B", 0.1619, 0.2211, 0.5393], ["Mg", 0.5206, 0.7901, 0.9643], ["B", 0.046, 0.2238, 0.1195], ["O", 0.5643, 0.4246, 0.0209], ["Mg", 0.9685, 0.4695, 0.1986], ["Mg", 0.2052, 0.3067, 0.2841], ["O", 0.0184, 0.4243, 0.5363], ["B", 0.6838, 0.5522, 0.5767], ["O", 0.143, 0.7997, 0.5368], ["Mg", 0.4069, 0.4963, 0.0852], ["O", 0.504, 0.6185, 0.995], ["Mg", 0.1829, 0.0437, 0.1054], ["O", 0.9421, 0.3463, 0.356], ["O", 0.5383, 0.7141, 0.3888], ["B", 0.959, 0.9129, 0.7648], ["Mg", 0.3985, 0.6965, 0.5049], ["O", 0.9463, 0.6421, 0.625], ["Mg", 0.6516, 0.4119, 0.7803], ["B", 0.5952, 0.6335, 0.3159], ["Mg", 0.9618, 0.8588, 0.3292], ["Mg", 0.0885, 0.7478, 0.1797], ["Mg", 0.1065, 0.6839, 0.6647], ["O", 0.5882, 0.0744, 0.6299], ["O", 0.3453, 0.8018, 0.905], ["O", 0.3612, 0.3766, 0.7769], ["Mg", 0.9402, 0.1315, 0.667], ["Mg", 0.9705, 0.164, 0.3827], ["Mg", 0.9334, 0.4766, 0.6752], ["N", 0.986, 0.4489, 0.859], ["O", 0.4776, 0.8804, 0.1087], ["N", 0.6824, 0.568, 0.8879], ["O", 0.62, 0.9588, 0.3762], ["Mg", 0.5711, 0.8357, 0.238], ["O", 0.1313, 0.2172, 0.4237], ["O", 0.201, 0.8947, 0.1876], ["Mg", 0.2016, 0.0168, 0.3333], ["B", 0.0279, 0.4056, 0.4177], ["Mg", 0.3208, 0.8237, 0.0891], ["O", 0.2625, 0.701, 0.4027], ["O", 0.2394, 0.3052, 0.5789], ["N", 0.0214, 0.1121, 0.1017], ["N", 0.0861, 0.5833, 0.0837], ["Mg", 0.5875, 0.668, 0.7409], ["O", 0.3664, 0.5116, 0.4806], ["Mg", 0.2036, 0.8934, 0.8454], ["Mg", 0.906, 0.6341, 0.4477], ["Mg", 0.023, 0.6217, 0.9167], ["O", 0.7241, 0.921, 0.5907], ["Mg", 0.7964, 0.3118, 0.5002], ["Mg", 0.6681, 0.8062, 0.4747], ["N", 0.928, 0.233, 0.8102], ["O", 0.8084, 0.4226, 0.1247], ["B", 0.7476, 0.6673, 0.9409], ["O", 0.0783, 0.3329, 0.1384], ["O", 0.6939, 0.2916, 0.3522], ["O", 0.1285, 0.454, 0.3604], ["O", 0.0354, 0.9975, 0.4044], ["O", 0.6606, 0.6922, 0.2276], ["O", 0.4299, 0.8838, 0.5515], ["O", 0.216, 0.5577, 0.6787], ["O", 0.5775, 0.8338, 0.8005], ["Mg", 0.8607, 0.9821, 0.4902], ["O", 0.7558, 0.06, 0.739], ["B", 0.3267, 0.9377, 0.572], ["Mg", 0.1185, 0.9726, 0.5631], ["Mg", 0.2784, 0.5549, 0.3079], ["Mg", 0.4554, 0.4059, 0.3809], ["O", 0.7635, 0.4991, 0.5078], ["Mg", 0.282, 0.6436, 0.8265], ["O", 0.8354, 0.0, 0.9649], ["O", 0.2808, 0.6536, 0.149], ["O", 0.1264, 0.7313, 0.8288], ["B", 0.7087, 0.9945, 0.2954], ["Mg", 0.5471, 0.047, 0.0958], ["O", 0.685, 0.9684, 0.1809], ["B", 0.751, 0.079, 0.995], ["O", 0.5382, 0.2807, 0.7966], ["N", 0.9344, 0.8369, 0.1542], ["O", 0.4244, 0.6692, 0.6937], ["B", 0.0098, 0.3255, 0.8454], ["O", 0.748, 0.3158, 0.889], ["O", 0.2651, 0.5315, 0.9794], ["O", 0.6945, 0.6757, 0.5991], ["B", 0.4242, 0.2842, 0.8039], ["Mg", 0.7204, 0.913, 0.8503], ["O", 0.0654, 0.7246, 0.3581], ["O", 0.7962, 0.349, 0.6899], ["B", 0.5943, 0.2348, 0.3171], ["O", 0.4173, 0.1408, 0.0275], ["O", 0.1169, 0.2813, 0.881], ["Mg", 0.7472, 0.4555, 0.2917], ["O", 0.251, 0.1487, 0.2232], ["Mg", 0.5082, 0.0496, 0.4795], ["Mg", 0.3995, 0.2348, 0.1797], ["Mg", 0.2215, 0.2539, 0.746], ["Mg", 0.9827, 0.106, 0.9256], ["Mg", 0.6153, 0.1384, 0.7948], ["Mg", 0.1277, 0.4228, 0.9816], ["O", 0.8756, 0.5777, 0.2902], ["Mg", 0.8303, 0.4657, 0.9587], ["Mg", 0.4247, 0.8415, 0.7367], ["Mg", 0.8225, 0.6937, 0.1779], ["O", 0.7784, 0.1614, 0.0725], ["O", 0.5018, 0.212, 0.3952], ["O", 0.2792, 0.9304, 0.6853], ["O", 0.1136, 0.1439, 0.628], ["Mg", 0.6862, 0.3033, 0.0776], ["O", 0.5725, 0.2087, 0.1973], ["Mg", 0.8945, 0.8347, 0.9825]]}, "run_times": ["r²SCAN and HSE06 on the channel's crystal in our DFT code (4 atoms): 11 s on 16 vCPUs (Intel Xeon).", "melt, quench and vibrations of the glass with PET-MAD, 6 runs (134 atoms): 1,848 to 1,910 s each on 4 vCPUs (AMD EPYC).", "r²SCAN relaxation of the glass in our DFT code, 6 runs (134 atoms): 339 to 821 s each on 16 vCPUs (Intel Xeon).", "levels of the glass in our DFT code, once with HSE06 and twice with dielectric-dependent PBE0, 6 runs (134 atoms): 324 to 904 s each on 16 vCPUs (AMD EPYC, Intel Xeon).", "melt and quench of the insulator on the channel with PET-MAD, 10 runs (317 atoms): 910 to 1,846 s each on 16 vCPUs (AMD EPYC, Intel Xeon).", "r²SCAN relaxation of the stack in our DFT code, 10 runs (407 atoms): 368 to 1,564 s each on 16 vCPUs (Intel Xeon)."]}